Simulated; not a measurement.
{"formula": "SrHI3O9", "space_group": "P2_1/c", "property": "the band gap in LAK, TASK, mTASK or HLE17, semilocal stand-ins for a hybrid", "method": {"name": "a meta-GGA made for gaps, starting from the crystal as relaxed in r²SCAN", "program": "VASP 6.6.1", "settings": {"functional": "mTASK"}, "run_in": "mTASK", "in_general": "Each meta-GGA is self-consistent on the ground state's structure and magnetic order, without spin–orbit coupling. Against measured gaps, our mean signed errors for s–p semiconductors and for insulators over 4.5 eV were: TASK +0.1 and −0.5 eV, mTASK +0.4 and +0.5, LAK −0.2 and −2.4, HLE17 −0.3 and −1.7, and r²SCAN −0.6 and −2.5. All were low for oxides with empty d shells, and TASK averaged −0.7 in oxides and fluorides. VASP gives the levels, and our own scripts find the band edges. Any check in GPAW calls Libxc through a wrapper of our own for LAK and HLE17, and makes some of its PAW files afresh."}, "structure": {"cell": {"a": 7.085, "b": 16.1, "c": 7.385, "beta": 93.13}, "sites": [["Sr", "4e", 0.2401, 0.0437, 0.376], ["H", "4e", 0.0545, 0.63, 0.8138], ["I", "4e", 0.1515, 0.2307, 0.0324], ["I", "4e", 0.2667, 0.5256, 0.3772], ["I", "4e", 0.3814, 0.6859, 0.8641], ["O", "4e", 0.1147, 0.5144, 0.1736], ["O", "4e", 0.1401, 0.1849, 0.259], ["O", "4e", 0.1528, 0.1628, 0.6152], ["O", "4e", 0.1764, 0.0547, 0.0191], ["O", "4e", 0.1785, 0.6114, 0.769], ["O", "4e", 0.2198, 0.7455, 0.4695], ["O", "4e", 0.4094, 0.2213, 0.0129], ["O", "4e", 0.4459, 0.615, 0.0454], ["O", "4e", 0.478, 0.0245, 0.8011]], "relaxed_in": "r²SCAN", "starting_structure": "a calculated one from the Open Quantum Materials Database"}, "values": {"band_gap_in_mTASK_in_eV": 4.43, "excess_of_the_least_direct_gap_over_the_band_gap_in_mTASK_in_eV": 0}, "notes_on_the_results": {"notes": ["Band gap in mTASK, by VASP, on the structure that r²SCAN gave: 4.43 eV, direct, at the zone-boundary point k = (0.5, 0, 0). Here k is in the reciprocal axes of the conventional cell.", "Band gap in r²SCAN itself, by our DFT code in the ground state: 3.70 eV, direct, at the zone-boundary point k = (0.5, 0, 0)."]}, "run_times": {"this_calculation": ["VASP, mTASK ground state and band-edge search (56 atoms, 12 k-points): 48 min on 16 vCPUs (AMD EPYC)."]}}